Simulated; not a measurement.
{"material": "I4₁md NbAs(001) on C2 Ni₅Ge₃(110)", "family": "joints between two conductors", "design": {"substrate": "Ni5Ge3", "film": "NbAs", "fit": 1}, "method": "One abrupt interface between two stoichiometric slabs in vacuum, at 0 K, with the film strained to the substrate. Indices are on the axes of each space group's standard setting. Each crystal was relaxed beforehand in r²SCAN+rVV10 in VASP. The learned potential PET-MAD ranked its faces and endings, and with D3 chose the arrangement, and but for magnetic metals and some other magnets set the film's thinning and inner displacements and each slab's far face, which DFT holds as they are. On earlier builds of our DFT code (PAW, 480 eV, dipole correction), r²SCAN+rVV10 first relaxed up to 6 Å on each side of the interface, and the same atoms of each slab alone, for up to three pairs of endings. The reported pair is the one that then had the highest work of separation less the cost of its two cuts, which is the potential's less what the bare slabs gain in DFT. The (001) of NbAs is cut with its metal outermost. Wherever its bare slab's outer plane isn't yet wholly of As, the method starts that slab again with its outer bilayer slid and turned over, so that each Nb lies over an atom of As in the next bilayer, and each As over one of Nb. The film is then joined to the substrate again. PET-MAD, with D3, tries 48 placings of the two relaxed slabs as rigid bodies, and r²SCAN+rVV10 relaxes the best. That cell ends 0.44 J/m² above the first, so the first is reported. In the reported joined cell, NbAs's outer plane is still wholly of Nb. The other bare slab is the search's own, and may not be its lowest.", "check_against_measurements": {"summary": "The works were compared with published values for 30 pairs. The 6 pairs of solid elements, whose values rest on estimated surface energies, were 0.27 J/m² off (root mean square), but the 24 of a metal on a carbide, nitride or boride, mostly measured as liquid drops and then raised by 28% (the median by which the solid metals' calculated surface energies exceed their liquids' measured surface tensions), were 1.3 J/m² too high on average, and their differences hardly beat predicting none (1.15 against 1.26 J/m²). The work functions of 41 faces, nearly all of elements, were 0.31 eV off, and 0.11 eV too low on average. Works between other compounds, and the distance, are unchecked. About a fifth of the library was added after this comparison: most of its magnets, ordered alloys and semimetals, every crystal of over 24 atoms, and those with Pr, Nd or a noble gas.", "properties": {"work of separation": {"bar": "missed, with an error in a change of 1.18 J/m², against a bar of 0.45 and 1.44 for predicting no change", "least_change_taken_as_resolved": "1.45 J/m²"}, "contact potential": {"bar": "missed, with an error in a change of 0.41 eV, against a bar of 0.30 and 0.82 for predicting no change", "least_change_taken_as_resolved": "0.45 eV"}}}, "warnings": ["Nothing tests how far the two crystals would react in time, or whether this interface could be grown. Other faces, endings or oxygen contents can give very different values."], "caution": "Some of these results are doubtful; see the notes after them.", "substrate": {"formula": "Ni5Ge3", "space_group": "C2", "lattice_lengths_A": [10.693, 6.659, 6.286], "face": "(110)", "cells_in_the_ending": 1, "outer_planes_before_relaxing": "Ni, Ge at 0.4 Å, NiGe at 1.0 Å, Ni at 1.3 Å", "on_the_relaxed_bare_face": "each element's outermost atom lies at a depth of 0.0 Å for Ni and 0.4 Å for Ge", "bare_work_function_eV": 4.69}, "film": {"formula": "NbAs", "space_group": "I4_1md", "lattice_lengths_A": [3.454, 3.454, 11.718], "face": "(001)", "cells_in_the_ending": 1, "outer_planes_before_relaxing": "Nb, As at 1.0 Å, Nb at 2.9 Å", "on_the_relaxed_bare_face": "each element's outermost atom lies at a depth of 0.0 Å for As and 1.0 Å for Nb", "note": "The lattice lengths are the unstrained crystal's, and the bare levels the strained film's.", "bare_work_function_eV": 4.45}, "fit": "6 cells of NbAs(001) on 2 of Ni₅Ge₃(110), with [010] along [1-12], in 71.2 Å² and 144 atoms; the film is strained by +2.9% and −3.3% in the plane and +0.5% along its normal", "values": {"work_of_separation_J_per_m2": 2.14, "shortest_distance_across_A": 2.36, "contact_potential_eV": -0.24}, "standard_errors": {}, "definitions": {"work_of_separation_J_per_m2": "The energy to part the interface into two relaxed slabs, with the film still strained.", "shortest_distance_across_A": "The shortest distance between an atom of the substrate and one of the film.", "contact_potential_eV": "The film's work function less the substrate's, on the bare faces that join."}, "search": ["the learned potential PET-MAD, with D3's dispersion, relaxed 30 placings of 3 pairs of endings, and has a work of separation of 4.05 J/m² for this one, against its own bare slabs", "Ni₅Ge₃ ends, before relaxing and in one cell of its face, in Ni, Ge at 0.4 Å, NiGe at 1.0 Å, Ni at 1.3 Å", "NbAs ends, before relaxing and in one cell of its face, in Nb, As at 1.0 Å, Nb at 2.9 Å"], "other_endings": ["ranked 0.24 J/m² behind, before the first pair was started again, was the pair with Ni₅Ge₃ ending in Ge, NiGe at 0.6 Å, Ni at 0.9 Å, Ni at 1.2 Å", "ranked 0.40 J/m² behind, before the first pair was started again, was the pair with Ni₅Ge₃ ending in Ge, Ni at 0.5 Å, Ge at 0.9 Å, NiGe at 1.5 Å", "only the first pair of endings was started again, so the others' values aren't given"], "bonding": "shortest distance across 2.36 Å (As–Ni, the film's atom first); contacts within 1.17 times their covalent radii and 0.7 Å of both atoms' shortest: As–Ni 2.8 per nm² at 2.36–2.49 Å, Nb–Ni 21.1 per nm² at 2.45–3.17 Å, Nb–Ge 11.2 per nm² at 2.60–3.14 Å, As–Ge 1.4 per nm² at 2.70 Å", "structure": {"cell_A": [[3.536, 5.666, 0.0], [-9.036, 5.666, 0.0], [0.0, 0.0, 40.32]], "symbols": "Ge Ni Ge Ni Ni Ge Ni Ni Ni Ge Ni Ni Ge Ni Ge Ni Ge Ni Ge Ni Ni Ge Ni Ni Ni Ge Ni Ni Ge Ni Ge Ni Ge Ni Ge Ni Ni Ge Ni Ni Ni Ge Ni Ni Ge Ni Ge Ni Ge Ni Ge Ni Ni Ge Ni Ni Ni Ge Ni Ni Ge Ni Ge Ni Ge Ni Ge Ni Ni Ge Ni Ni Ni Ge Ni Ni Ge Ni Ge Ni Ge Ni Ge Ni Ni Ge Ni Ni Ni Ge Ni Ni Ge Ni Ge Ni As Nb As Nb As Nb As Nb As Nb As Nb As Nb As Nb As Nb As Nb As Nb As Nb As Nb As Nb As Nb As Nb As Nb As Nb As Nb As Nb As Nb As Nb As Nb As Nb", "substrate_atoms": 96, "positions_from_the_learned_potential_A": [[0.18, 4.75, 6.92], [-0.15, 2.46, 7.49], [3.21, 5.78, 7.1], [2.17, 3.69, 7.65], [-7.16, 6.71, 7.96], [-5.09, 7.77, 8.28], [-1.66, 4.36, 8.34], [0.78, 5.2, 9.18], [-0.38, 0.78, 9.38], [0.9, 2.82, 9.56], [-6.17, 9.75, 10.09], [-6.2, 7.24, 10.36], [-1.28, 5.3, 10.47], [-1.25, 2.93, 10.66], [-4.42, 5.86, 11.24], [0.58, 1.57, 11.67], [-6.15, 8.72, 12.14], [-6.55, 5.95, 12.59], [-0.26, 3.59, 12.84], [-4.32, 7.35, 12.98], [1.83, 4.85, 13.4], [-8.64, 5.98, 13.8], [-7.5, 8.02, 13.9], [-5.31, 9.22, 14.37], [-0.39, 4.78, 14.84], [-5.5, 6.81, 14.93], [-0.66, 2.28, 15.37], [2.79, 5.45, 15.77], [1.44, 3.56, 15.89], [-7.59, 6.87, 16.16], [-1.7, 4.06, 16.62], [0.61, 5.54, 17.02], [-3.43, 6.99, 17.5], [2.41, 4.18, 18.04], [-6.55, 7.52, 18.38], [-1.54, 5.61, 18.35], [-4.55, 8.74, 18.82], [0.36, 4.34, 19.33], [-4.74, 6.19, 19.26], [0.44, 1.91, 19.56], [-6.53, 8.7, 21.02], [-5.61, 10.73, 20.08], [-6.84, 6.04, 20.64], [-0.24, 3.49, 21.43], [-4.67, 7.17, 21.33], [1.36, 5.31, 21.41], [0.93, 1.63, 22.02], [-5.53, 10.68, 22.35], [-6.11, 4.75, 6.92], [-2.9, 8.13, 7.49], [-3.08, 5.78, 7.1], [-4.11, 3.69, 7.65], [-0.87, 6.71, 7.96], [-2.34, 2.1, 8.28], [-4.41, 10.02, 8.34], [-5.51, 5.2, 9.18], [-3.13, 6.45, 9.38], [-1.85, 8.49, 9.56], [-3.42, 4.08, 10.09], [0.08, 7.24, 10.36], [-7.57, 5.3, 10.47], [-4.0, 8.6, 10.66], [1.87, 5.86, 11.24], [-2.17, 7.24, 11.67], [-3.4, 3.05, 12.14], [-0.26, 5.95, 12.59], [-3.01, 9.26, 12.84], [-1.57, 1.68, 12.98], [-4.45, 4.85, 13.4], [-2.36, 5.98, 13.8], [-1.22, 8.02, 13.9], [-2.56, 3.55, 14.37], [-6.68, 4.78, 14.84], [0.79, 6.81, 14.93], [-3.41, 7.95, 15.37], [-3.5, 5.45, 15.77], [-4.84, 3.56, 15.89], [-1.3, 6.87, 16.16], [-4.45, 9.73, 16.62], [-5.68, 5.54, 17.04], [-0.63, 1.36, 17.5], [-3.79, 4.21, 17.96], [-0.28, 7.54, 18.13], [-7.82, 5.57, 18.3], [-1.66, 3.15, 18.88], [-5.95, 4.19, 19.27], [1.5, 6.38, 19.19], [-2.58, 7.5, 19.68], [-3.86, 2.92, 20.15], [-2.85, 5.06, 20.2], [-0.9, 6.0, 20.98], [-3.78, 9.35, 21.31], [-2.05, 1.92, 21.2], [-4.88, 4.78, 21.63], [-1.83, 8.08, 21.81], [-2.43, 4.08, 22.21], [-1.47, 7.72, 33.4], [-3.86, 7.25, 32.45], [-2.35, 6.31, 30.48], [-2.97, 8.67, 29.52], [-3.85, 7.25, 27.54], [-1.47, 7.71, 26.55], [0.02, 6.74, 24.59], [-4.18, 3.5, 23.89], [1.54, 5.83, 33.4], [-0.85, 5.36, 32.45], [0.66, 4.42, 30.48], [0.04, 6.78, 29.52], [-0.83, 5.36, 27.53], [1.55, 5.83, 26.54], [-5.94, 10.58, 24.66], [-1.13, 1.61, 23.68], [-4.48, 9.61, 33.4], [2.16, 3.47, 32.45], [-5.36, 8.2, 30.48], [3.05, 4.89, 29.52], [2.16, 3.48, 27.53], [-4.48, 9.62, 26.57], [-3.05, 8.63, 24.67], [-6.96, 5.32, 23.65], [-3.24, 4.89, 33.4], [-5.63, 4.41, 32.45], [-4.12, 3.47, 30.48], [-4.74, 5.84, 29.52], [-5.62, 4.41, 27.53], [-3.22, 4.89, 26.55], [-1.7, 3.97, 24.6], [-2.36, 6.31, 23.64], [-0.23, 3.0, 33.4], [-2.62, 2.53, 32.45], [-1.11, 1.58, 30.48], [-1.73, 3.95, 29.52], [-2.61, 2.52, 27.52], [-0.22, 3.0, 26.54], [-7.73, 7.7, 24.68], [0.72, 4.4, 23.61], [-6.25, 6.78, 33.4], [0.4, 0.64, 32.45], [-7.13, 5.36, 30.48], [1.28, 2.06, 29.52], [0.39, 0.65, 27.54], [-6.24, 6.78, 26.57], [-4.7, 5.91, 24.67], [-5.4, 8.22, 23.64]], "relaxed_positions_A": [[0.18, 4.75, 6.92], [-0.15, 2.46, 7.49], [3.21, 5.78, 7.1], [2.17, 3.69, 7.65], [-7.16, 6.71, 7.96], [-5.09, 7.77, 8.28], [-1.66, 4.36, 8.34], [0.78, 5.2, 9.18], [-0.38, 0.78, 9.38], [0.9, 2.82, 9.56], [-6.17, 9.75, 10.09], [-6.2, 7.24, 10.36], [-1.28, 5.3, 10.47], [-1.25, 2.93, 10.66], [-4.42, 5.86, 11.24], [0.58, 1.57, 11.67], [-6.15, 8.72, 12.14], [-6.55, 5.95, 12.59], [-0.26, 3.59, 12.84], [-4.32, 7.35, 12.98], [1.83, 4.85, 13.4], [-8.64, 5.98, 13.8], [-7.5, 8.02, 13.9], [-5.31, 9.22, 14.37], [-0.39, 4.78, 14.84], [-5.5, 6.81, 14.93], [-0.66, 2.28, 15.37], [2.79, 5.45, 15.77], [1.44, 3.56, 15.89], [-7.59, 6.87, 16.16], [-1.7, 4.06, 16.62], [0.6, 5.53, 17.03], [-3.43, 7.01, 17.5], [2.41, 4.19, 18.07], [-6.54, 7.53, 18.42], [-1.58, 5.61, 18.34], [-4.53, 8.75, 18.83], [0.35, 4.34, 19.35], [-4.67, 6.2, 19.26], [0.41, 1.91, 19.57], [-6.51, 8.7, 20.89], [-5.59, 10.78, 20.11], [-6.79, 6.11, 20.61], [-0.25, 3.44, 21.43], [-4.61, 7.24, 21.32], [1.36, 5.27, 21.43], [1.03, 1.67, 22.09], [-5.53, 10.67, 22.37], [-6.11, 4.75, 6.92], [-2.9, 8.13, 7.49], [-3.08, 5.78, 7.1], [-4.11, 3.69, 7.65], [-0.87, 6.71, 7.96], [-2.34, 2.1, 8.28], [-4.41, 10.02, 8.34], [-5.51, 5.2, 9.18], [-3.13, 6.45, 9.38], [-1.85, 8.49, 9.56], [-3.42, 4.08, 10.09], [0.08, 7.24, 10.36], [-7.57, 5.3, 10.47], [-4.0, 8.6, 10.66], [1.87, 5.86, 11.24], [-2.17, 7.24, 11.67], [-3.4, 3.05, 12.14], [-0.26, 5.95, 12.59], [-3.01, 9.26, 12.84], [-1.57, 1.68, 12.98], [-4.45, 4.85, 13.4], [-2.36, 5.98, 13.8], [-1.22, 8.02, 13.9], [-2.56, 3.55, 14.37], [-6.68, 4.78, 14.84], [0.79, 6.81, 14.93], [-3.41, 7.95, 15.37], [-3.5, 5.45, 15.77], [-4.84, 3.56, 15.89], [-1.3, 6.87, 16.16], [-4.45, 9.73, 16.62], [-5.66, 5.57, 17.05], [-0.64, 1.35, 17.51], [-3.79, 4.2, 17.97], [-0.3, 7.54, 18.16], [-7.81, 5.58, 18.29], [-1.65, 3.15, 18.86], [-5.94, 4.23, 19.27], [1.47, 6.4, 19.22], [-2.54, 7.53, 19.67], [-3.84, 2.94, 20.17], [-2.81, 5.07, 20.24], [-0.85, 6.06, 20.94], [-3.74, 9.41, 21.28], [-2.09, 1.9, 21.26], [-4.83, 4.85, 21.66], [-1.84, 8.11, 21.81], [-2.41, 4.08, 22.25], [-1.5, 7.7, 33.48], [-3.89, 7.23, 32.53], [-2.38, 6.29, 30.56], [-3.01, 8.65, 29.6], [-3.88, 7.23, 27.61], [-1.51, 7.69, 26.6], [-0.01, 6.71, 24.62], [-4.2, 3.47, 23.89], [1.51, 5.81, 33.48], [-0.88, 5.34, 32.53], [0.63, 4.4, 30.56], [0.01, 6.76, 29.6], [-0.87, 5.34, 27.6], [1.5, 5.82, 26.59], [-5.99, 10.53, 24.68], [-1.13, 1.58, 23.71], [-4.51, 9.59, 33.48], [2.13, 3.45, 32.53], [-5.4, 8.17, 30.56], [3.02, 4.87, 29.6], [2.13, 3.46, 27.6], [-4.51, 9.59, 26.61], [-3.08, 8.61, 24.7], [-7.06, 5.32, 23.74], [-3.27, 4.87, 33.48], [-5.66, 4.39, 32.53], [-4.15, 3.45, 30.56], [-4.77, 5.81, 29.6], [-5.65, 4.39, 27.6], [-3.26, 4.87, 26.61], [-1.75, 3.96, 24.64], [-2.41, 6.3, 23.64], [-0.26, 2.98, 33.48], [-2.65, 2.51, 32.53], [-1.14, 1.56, 30.56], [-1.76, 3.93, 29.6], [-2.66, 2.51, 27.59], [-0.27, 2.99, 26.61], [-7.77, 7.7, 24.75], [0.67, 4.37, 23.63], [-6.28, 6.75, 33.48], [0.36, 0.62, 32.53], [-7.16, 5.34, 30.56], [1.25, 2.04, 29.6], [0.36, 0.63, 27.6], [-6.26, 6.75, 26.64], [-4.74, 5.87, 24.69], [-5.46, 8.17, 23.64]], "largest_force_eV_per_A": 0.043}, "notes_on_the_results": {"warnings": ["The joined cell has rearranged, moving an atom of Ni in Ni₅Ge₃ by 1.2 Å, and another search could end elsewhere.", "Alone, the slab of Ni₅Ge₃ has rearranged, moving an atom of Ni by 2.5 Å. Its bare levels are that slab's, and the work is measured against it.", "Alone, the slab of NbAs has rearranged, moving an atom of Nb by 2.1 Å. Its bare levels are that slab's, and the work is measured against it.", "The new slab is one more start, and not a search of the face's reconstructions, and the second joined cell is one more placing. A lower joined cell would have a higher work, and could have another line-up and dipole. The comparison with measurements had each search's own bare slabs and joined cell, so it doesn't test a work that is found this way.", "The pairs of endings were ranked before this one was started again, and another could come first if it were too. The standard errors don't allow for that."]}, "run_times": ["structure search with the learned potential PET-MAD and D3 (144 atoms): 407 s on 16 vCPUs (AMD EPYC).", "r²SCAN+rVV10 relaxation of a slab in our DFT code, 7 runs (48 to 144 atoms): 183 to 1,111 s each on 16 vCPUs (AMD EPYC, Intel Xeon).", "r²SCAN+rVV10 single point of a slab in our DFT code, 3 runs (144 atoms): 286 to 463 s each on 60 vCPUs (AMD EPYC).", "r²SCAN+rVV10 single point of a slab in our DFT code, 4 runs (48 to 96 atoms): 43 to 346 s each on 16 vCPUs (AMD EPYC).", "r²SCAN+rVV10 single point of a slab in our DFT code, 2 runs (144 atoms): 235 to 274 s each on 32 vCPUs (AMD EPYC).", "r²SCAN+rVV10 single point of a slab in our DFT code (96 atoms): 195 s on 16 vCPUs (Intel Xeon).", "r²SCAN+rVV10 single point of a slab in our DFT code, 2 runs (48 atoms): 79 to 185 s each on 8 vCPUs (AMD EPYC, Intel Xeon).", "r²SCAN+rVV10 relaxation of a slab in our DFT code (48 atoms): 100 s on 8 vCPUs (AMD EPYC).", "search of a film's placings with the learned potential PET-MAD and D3 (144 atoms): 86 s on 16 vCPUs (Intel Xeon).", "r²SCAN+rVV10 relaxation of a slab in our DFT code (144 atoms): 701 s on 32 vCPUs (AMD EPYC)."]}